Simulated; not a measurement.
{"material": "Ni(001) on BaF₂(111) (fluorite structure)", "family": "metal films on oxides and halides", "design": {"metal": "Ni(001)", "substrate": "BaF2(111)"}, "interface": "Ni(001) on BaF₂(111) (fluorite structure)", "metal_structure": "fcc", "model": "A clean film on a clean face, at 0 K. It is strained to a common cell with at least six of its atoms to a layer, and never to a smaller one or a multiple of that, even where the two lattices match, so it usually meets the face at many different sites. The work of adhesion is the work to part them, or twice the metal's surface energy if that is less. The contact angle follows from it by the Young–Dupré equation.", "method": "r²SCAN+rVV10 with PAW at 450 eV, in the DFT code. The learned potential PET-MAD searched for the face's reconstruction and the film's placing, and DFT relaxed the lowest that it found, with the ceramic's lower half held and the film's outer layers rigid. There is no dipole correction. Each material's crystal and surface energy, and an insulator's band edges, were calculated once beforehand, and aren't among this design's timed runs.", "check_against_measurements": {"summary": "The work of adhesion was compared with published wetting, mostly read at second hand (Harding 1970, Ogino 1973, Li 1992, Gladkikh 2015, and others). Nearly all is of liquid drops, whose works were divided by 0.78, the median ratio of the liquids' measured tensions to the calculated surface energies. On 46 pairs, changes were 0.73 J/m² off, against 0.84 for predicting none, but changes of substrate alone were no better than predicting none, and Fe, Co and Ni on silica came out about 1 J/m² too low. So the least change is supported only for a change of metal. A single contact angle, fitted to all pairs, does better, at 0.60. Pairs that reacted in the laboratory were left out, though some are allowed here, such as Ti on MgO. The angle was not scored, and the height and the barrier are unchecked. Three pairs that were found later, on Y₂O₃ and BaTiO₃, were missed by 0.4 to 0.6 J/m², and leave those figures nearly as they are. Only 16 of the listed crystals were compared, so the rest are unchecked, as are films of Sb, Bi and compounds.", "properties": {"work of adhesion": {"bar": "missed, with an error in a change of 0.73 J/m² where at most 0.45 was allowed, and 73% of signs right where 80% were needed", "least_change_taken_as_resolved": "0.8 J/m²"}}, "failed": {"a work of adhesion's change between two substrates": "an error in a change of 0.68 J/m², against a bar of 0.45 and 0.60 for predicting no change"}}, "warnings": ["The pair was screened for reactions by a potential with no spin, which can miss this metal's."], "work_of_adhesion_J_per_m2": 0.69, "work_to_part_J_per_m2": 0.69, "work_to_part_before_sides_relax_J_per_m2": 0.89, "work_to_part_by_PET_MAD_J_per_m2": 0.41, "given_back_as_sides_relax_J_per_m2": {"film": 0.13, "ceramic": 0.07}, "contact_angle_degrees": 140, "metal_surface_energy_J_per_m2": 2.91, "ceramic_surface_energy_mean_of_both_faces_J_per_m2": 0.43, "first_layer_above_highest_ceramic_atom_angstrom": 2.09, "first_layer_to_nearest_ceramic_atom": {"Ni–F": {"least_angstrom": 2.02, "mean_angstrom": 2.79, "film_atoms": 17, "film_atoms_near_the_least": 5, "near_means_within_angstrom": 0.35}, "Ni–Ba": {"least_angstrom": 3.19, "mean_angstrom": 3.51, "film_atoms": 17, "film_atoms_near_the_least": 9, "near_means_within_angstrom": 0.35}}, "in_the_top_angstrom_of_a_cell_of_the_bare_face": "1 F and 1 Ba", "area_angstrom2": 98.6, "film_principal_strains": [0.0132, -0.0469], "angle_as_laid_between_film_shortest_in_plane_bond_and_face_shortest_repeat_degrees": 10.9, "k_mesh": [4, 2, 1], "electron_barrier_with_HSE06_edges_eV": 3.38, "ceramic_HSE06_gap_on_its_mesh_eV": 8.87, "barrier_range_over_the_middle_atoms_eV": 0.23, "barrier_definition": "The bulk's HSE06 conduction edge, lined up on the electrostatic potential at the slab's middle atoms, less the slab's r²SCAN+rVV10 Fermi level. The range is the span of those atoms' line-ups. That span is between single sites of a thin, relaxed slab, and isn't the mean's error. In 173 test designs the innermost atoms alone moved the mean by at most about 0.25 eV.", "bulk_HSE06_and_r2SCAN_edges_seconds_on_16_CPUs": 5, "structure_relaxed_by_PET_MAD": {"cell_angstrom": [[6.535, 3.773, 0.0], [-6.535, 11.319, 0.0], [0.0, 0.0, 27.299]], "elements": ["F", "F", "F", "F", "F", "F", "Ba", "Ba", "Ba", "Ba", "Ba", "Ba", "F", "F", "F", "F", "F", "F", "F", "F", "F", "F", "F", "F", "Ba", "Ba", "Ba", "Ba", "Ba", "Ba", "F", "F", "F", "F", "F", "F", "F", "F", "F", "F", "F", "F", "Ba", "Ba", "Ba", "Ba", "Ba", "Ba", "F", "F", "F", "F", "F", "F", "Ni", "Ni", "Ni", "Ni", "Ni", "Ni", "Ni", "Ni", "Ni", "Ni", "Ni", "Ni", "Ni", "Ni", "Ni", "Ni", "Ni", "Ni", "Ni", "Ni", "Ni", "Ni", "Ni", "Ni", "Ni", "Ni", "Ni", "Ni", "Ni", "Ni", "Ni", "Ni", "Ni", "Ni", "Ni", "Ni", "Ni", "Ni", "Ni", "Ni", "Ni", "Ni", "Ni", "Ni", "Ni", "Ni", "Ni", "Ni", "Ni", "Ni", "Ni", "Ni", "Ni", "Ni", "Ni", "Ni", "Ni", "Ni", "Ni", "Ni", "Ni", "Ni", "Ni", "Ni", "Ni", "Ni", "Ni", "Ni"], "positions_angstrom": [[0.006, 10.062, 5.5], [-4.351, 10.062, 5.5], [2.184, 6.288, 5.5], [-2.173, 6.288, 5.5], [-2.173, 13.835, 5.5], [0.006, 2.515, 5.5], [-2.176, 8.804, 6.322], [0.002, 12.577, 6.322], [0.002, 5.03, 6.322], [2.18, 8.804, 6.322], [-4.355, 12.577, 6.322], [4.359, 5.03, 6.322], [-4.351, 7.547, 7.232], [-2.172, 11.32, 7.232], [-2.172, 3.774, 7.232], [0.006, 7.547, 7.232], [-6.529, 11.32, 7.232], [2.184, 3.774, 7.232], [-2.177, 8.805, 8.972], [0.002, 12.578, 8.972], [0.002, 5.032, 8.972], [2.18, 8.805, 8.972], [2.18, 1.259, 8.972], [4.358, 5.032, 8.972], [-4.357, 7.546, 9.886], [-2.178, 11.319, 9.886], [-2.178, 3.773, 9.886], [-0.0, 7.546, 9.886], [0.0, 0.0, 9.886], [2.178, 3.773, 9.886], [-0.01, 10.054, 10.827], [-4.371, 10.072, 10.826], [2.191, 6.286, 10.812], [-2.188, 6.276, 10.826], [-2.162, 13.84, 10.866], [0.034, 2.504, 10.868], [-4.398, 7.551, 12.574], [-2.196, 11.293, 12.606], [-2.047, 3.744, 12.602], [-0.066, 7.502, 12.576], [-6.533, 11.34, 12.66], [2.226, 3.742, 12.638], [-0.028, 9.982, 13.463], [-4.393, 10.009, 13.454], [2.214, 6.328, 13.425], [-2.198, 6.246, 13.477], [-2.149, 13.835, 13.511], [0.07, 2.524, 13.534], [-2.415, 8.705, 14.53], [-0.033, 12.438, 14.428], [0.155, 5.094, 14.473], [2.172, 8.794, 13.983], [-4.14, 12.402, 14.535], [4.349, 5.156, 14.451], [5.287, 10.717, 16.651], [3.727, 8.95, 16.638], [2.183, 7.192, 16.618], [7.169, 9.149, 16.401], [3.392, 12.266, 16.426], [1.827, 10.48, 16.584], [6.811, 12.501, 16.644], [2.928, 15.678, 16.426], [1.448, 13.858, 16.641], [-0.103, 12.104, 16.383], [4.905, 14.084, 16.596], [0.976, 17.199, 16.651], [-0.448, 15.348, 16.624], [-2.036, 13.652, 16.674], [5.608, 7.389, 16.63], [-2.403, 16.885, 16.391], [2.566, 18.892, 16.604], [7.014, 10.793, 18.294], [5.447, 9.053, 18.314], [3.916, 7.236, 18.286], [2.377, 5.498, 18.248], [5.081, 12.415, 18.306], [3.537, 10.646, 18.296], [1.994, 8.85, 18.325], [4.683, 15.72, 18.272], [3.164, 13.965, 18.258], [1.659, 12.168, 18.253], [0.075, 10.459, 18.271], [2.766, 17.268, 18.317], [1.242, 15.5, 18.319], [-0.286, 13.686, 18.311], [0.829, 18.858, 18.301], [-0.706, 17.05, 18.308], [-2.24, 15.307, 18.307], [5.269, 10.727, 20.066], [3.731, 8.952, 20.066], [2.194, 7.176, 20.066], [7.191, 9.174, 20.066], [3.347, 12.281, 20.066], [1.809, 10.505, 20.066], [6.807, 12.503, 20.066], [2.962, 15.61, 20.066], [1.425, 13.834, 20.066], [-0.113, 12.059, 20.066], [4.884, 14.056, 20.066], [1.04, 17.164, 20.066], [-0.497, 15.388, 20.066], [-2.035, 13.613, 20.066], [5.653, 7.398, 20.066], [-2.42, 16.942, 20.066], [2.578, 18.939, 20.066], [6.999, 10.838, 21.8], [5.461, 9.063, 21.8], [3.924, 7.287, 21.8], [2.386, 5.511, 21.8], [5.077, 12.392, 21.8], [3.539, 10.616, 21.8], [2.001, 8.841, 21.8], [4.692, 15.721, 21.8], [3.155, 13.946, 21.8], [1.617, 12.17, 21.8], [0.079, 10.394, 21.8], [2.77, 17.275, 21.8], [1.233, 15.499, 21.8], [-0.305, 13.724, 21.8], [0.848, 18.828, 21.8], [-0.69, 17.053, 21.8], [-2.227, 15.277, 21.8]]}, "structure_relaxed_by_DFT": {"cell_angstrom": [[6.535, 3.773, 0.0], [-6.535, 11.319, 0.0], [0.0, 0.0, 27.299]], "elements": ["F", "F", "F", "F", "F", "F", "Ba", "Ba", "Ba", "Ba", "Ba", "Ba", "F", "F", "F", "F", "F", "F", "F", "F", "F", "F", "F", "F", "Ba", "Ba", "Ba", "Ba", "Ba", "Ba", "F", "F", "F", "F", "F", "F", "F", "F", "F", "F", "F", "F", "Ba", "Ba", "Ba", "Ba", "Ba", "Ba", "F", "F", "F", "F", "F", "F", "Ni", "Ni", "Ni", "Ni", "Ni", "Ni", "Ni", "Ni", "Ni", "Ni", "Ni", "Ni", "Ni", "Ni", "Ni", "Ni", "Ni", "Ni", "Ni", "Ni", "Ni", "Ni", "Ni", "Ni", "Ni", "Ni", "Ni", "Ni", "Ni", "Ni", "Ni", "Ni", "Ni", "Ni", "Ni", "Ni", "Ni", "Ni", "Ni", "Ni", "Ni", "Ni", "Ni", "Ni", "Ni", "Ni", "Ni", "Ni", "Ni", "Ni", "Ni", "Ni", "Ni", "Ni", "Ni", "Ni", "Ni", "Ni", "Ni", "Ni", "Ni", "Ni", "Ni", "Ni", "Ni", "Ni", "Ni", "Ni"], "positions_angstrom": [[0.006, 10.062, 5.5], [-4.351, 10.062, 5.5], [2.184, 6.288, 5.5], [-2.173, 6.288, 5.5], [-2.173, 13.835, 5.5], [0.006, 2.515, 5.5], [-2.176, 8.804, 6.322], [0.002, 12.577, 6.322], [0.002, 5.03, 6.322], [2.18, 8.804, 6.322], [-4.355, 12.577, 6.322], [4.359, 5.03, 6.322], [-4.351, 7.547, 7.232], [-2.172, 11.32, 7.232], [-2.172, 3.774, 7.232], [0.006, 7.547, 7.232], [-6.529, 11.32, 7.232], [2.184, 3.774, 7.232], [-2.177, 8.805, 8.972], [0.002, 12.578, 8.972], [0.002, 5.032, 8.972], [2.18, 8.805, 8.972], [2.18, 1.259, 8.972], [4.358, 5.032, 8.972], [-4.357, 7.546, 9.886], [-2.178, 11.319, 9.886], [-2.178, 3.773, 9.886], [0.0, 7.546, 9.886], [0.0, 0.0, 9.886], [2.178, 3.773, 9.886], [-0.016, 10.053, 10.79], [-4.37, 10.07, 10.79], [2.188, 6.282, 10.774], [-2.19, 6.276, 10.79], [-2.166, 13.836, 10.83], [0.029, 2.502, 10.822], [-4.395, 7.566, 12.527], [-2.21, 11.295, 12.56], [-2.044, 3.736, 12.55], [-0.079, 7.489, 12.524], [-6.545, 11.334, 12.596], [2.216, 3.732, 12.577], [-0.038, 9.979, 13.436], [-4.404, 10.014, 13.431], [2.209, 6.317, 13.395], [-2.199, 6.244, 13.458], [-2.16, 13.83, 13.498], [0.066, 2.512, 13.504], [-2.384, 8.734, 14.467], [-0.033, 12.448, 14.35], [0.134, 5.068, 14.415], [2.162, 8.788, 13.833], [-4.196, 12.434, 14.462], [4.35, 5.131, 14.381], [5.291, 10.72, 16.659], [3.727, 8.966, 16.635], [2.2, 7.191, 16.62], [7.188, 9.16, 16.373], [3.381, 12.267, 16.398], [1.804, 10.503, 16.605], [6.812, 12.505, 16.638], [2.944, 15.682, 16.398], [1.466, 13.851, 16.656], [-0.109, 12.127, 16.348], [4.901, 14.101, 16.606], [0.979, 17.199, 16.646], [-0.453, 15.358, 16.638], [-2.028, 13.649, 16.68], [5.605, 7.401, 16.642], [-2.407, 16.893, 16.359], [2.563, 18.908, 16.626], [7.018, 10.809, 18.292], [5.457, 9.066, 18.317], [3.921, 7.254, 18.29], [2.379, 5.508, 18.263], [5.074, 12.417, 18.3], [3.537, 10.65, 18.293], [1.999, 8.854, 18.325], [4.685, 15.73, 18.283], [3.169, 13.965, 18.264], [1.648, 12.173, 18.27], [0.069, 10.449, 18.273], [2.766, 17.276, 18.31], [1.252, 15.504, 18.316], [-0.279, 13.696, 18.308], [0.826, 18.862, 18.298], [-0.707, 17.055, 18.309], [-2.239, 15.31, 18.303], [5.27, 10.734, 20.086], [3.732, 8.958, 20.086], [2.194, 7.183, 20.086], [7.192, 9.18, 20.086], [3.348, 12.288, 20.086], [1.81, 10.512, 20.086], [6.808, 12.509, 20.086], [2.963, 15.617, 20.086], [1.426, 13.841, 20.086], [-0.112, 12.066, 20.086], [4.885, 14.063, 20.086], [1.041, 17.17, 20.086], [-0.496, 15.395, 20.086], [-2.034, 13.619, 20.086], [5.654, 7.405, 20.086], [-2.419, 16.948, 20.086], [2.579, 18.946, 20.086], [7.0, 10.845, 21.82], [5.462, 9.069, 21.82], [3.924, 7.294, 21.82], [2.387, 5.518, 21.82], [5.078, 12.398, 21.82], [3.54, 10.623, 21.82], [2.002, 8.847, 21.82], [4.693, 15.728, 21.82], [3.156, 13.952, 21.82], [1.618, 12.176, 21.82], [0.08, 10.401, 21.82], [2.771, 17.281, 21.82], [1.234, 15.506, 21.82], [-0.304, 13.73, 21.82], [0.849, 18.835, 21.82], [-0.689, 17.059, 21.82], [-2.226, 15.284, 21.82]]}, "notes_on_the_results": {"warnings": ["The ceramic's top, from which the height is taken, is at its highest F, and 0.23 Å above the bare face's. Of the atoms in its outer 1 Å, 5 of 6 F have risen by 0.12 to 0.24 Å and 1 of 6 F has sunk by 0.40 Å. The rest have kept their heights within 0.1 Å."]}, "run_times": ["search of a film's placings with PET-MAD (122 atoms): 107 s on 16 vCPUs (AMD EPYC).", "r²SCAN+rVV10 relaxation of a slab (122 atoms): 252 s on 60 vCPUs (AMD EPYC).", "r²SCAN+rVV10 relaxation of a slab, 4 runs (54 to 68 atoms): 27 to 1,370 s each on 16 vCPUs (AMD EPYC).", "r²SCAN+rVV10 levels of a slab (122 atoms): 158 s on 60 vCPUs (AMD EPYC)."]}